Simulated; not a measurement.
{"step": "SiH2I2* → SiHI2* + H*", "covered_by": "CO*, 12 in the cell, or 9.7 a nm²", "face": "tetragonal MoSi₂(112)", "about": "Part of a network of reactions for the thermal atomic layer deposition of MoSi2 on itself. The slab was cut from the crystal at rev-vdW-DF2's lattice (a = 3.215, c = 7.867 Å), and is 8.3 Å thick, with its lowest 57% of atoms held and Si outermost. In rev-vdW-DF2 it had the lowest surface energy of 19 endings of 9 low-index faces that aren't polar, each in its smallest cell, at chemical potentials midway between those of the film's equilibria with its two neighbouring solids. In rev-vdW-DF2's tests of this slab with Cl, CO and an adatom, a finer k-mesh than the energies' moved an energy of adsorption by up to 0.02 eV (1.8%), a wider cell (where the site was the same) by 0.03 eV (2.3%), and more held layers by 0.09 eV (7.4%), where the percentages are of those energies' mean size. Its outer atoms shift off their symmetric places, in patterns that lie within 0.02 eV a cell of one another. The film is taken to be this form of the crystal, though it may grow in another, or be amorphous.", "method": "Plane-wave PAW DFT in our DFT code. rev-vdW-DF2 made the structures and vibrations, from starts that learned potentials proposed, and r²SCAN+rVV10, optB88-vdW and RPBE are single points on those structures. optB88-vdW is close kin to rev-vdW-DF2, so their agreement shows little. RPBE has no dispersion, so it binds large fragments too weakly, to the slab and to each other. A star marks what is adsorbed. Energies are electronic, with no zero-point energy unless they say so. PET-MAD ran with D3 dispersion. The slab is Mo24Si60, with its lowest 48 atoms held, in a cell of 1.24 nm² by 27.5 Å, with a dipole correction. Its k-mesh is 2×2 shifted for structures and 3×3 for energies, which are extrapolated from a Gaussian smearing of 0.2 eV. Each energy had a search for lower electronic states. rev-vdW-DF2's also tested for a magnet, and the other methods have spin only where it found one. In a bond or a structure the slab's atoms are marked (s) and the layer's (l), and z is from the slab's highest atom under the layer alone. Atoms count as bonded within 1.22 times the sum of their covalent radii plus 0.1 Å, and hollows of different stacking aren't told apart. Wavenumbers are with the slab held still, so by the reduced mass the stretch of a bond to one of its atoms is too low, by up to about half where that atom is much the lighter. The layer is held still too, so the stretch of a heavy atom's bond to one of its light atoms can be several times too low. The layer's copies are spectators, and whatever the equation names is added to them. Every structure has that same count, which stay whole on the slab but are arranged anew, and its energy is taken against the layer alone, as its own search arranged it, which needn't be the lowest way. What is added can squeeze the spectators into the rest of a small cell, which can cost more than on a wide face at this coverage. Only a metal atom that is added, bare or in a complex, may bond to spectators, and not if one of its ligands is their like. Any other bond to one counts as another species, and so as another step. Whether such a layer would form, or last at a process's temperature, isn't tested here. Each reactant and product is at its lowest found, in a cell of its own with the whole layer. But SiH2I2* was sought by landing the free molecule, so a lower form may lie behind a barrier. A path may pass through such a form, and the values still count from the given one.", "the_layer_alone_in_rev-vdW-DF2": {"copies_by_their_bonds": {"C to 2 Si": 5, "C to 1 Mo": 3, "C to 1 Mo and 1 Si": 2, "C to 2 Si; O to 1 Si": 1, "C to 1 Si": 1}, "it_rebuilds_the_face": "It moves atoms of the slab by up to about 1.7 Å."}, "search": "The learned potential PET-MAD began 18 scans and 40 guesses with the bonds half made, tried tops in 112 further arrangements of the spectators, and refined the lowest. A further search put DFT's top on the clean face among the spectators. DFT tried only the lowest few paths, and a lower one may exist. Moves between sites, of the spectators too, are taken to be faster than the step.", "known_errors": ["Against 15 barriers of small molecules on Ru, Rh, Ir and NiAl, derived from measurements (three are those of functionals that match molecular beams, one of them RPBE), the mean absolute error was 0.41 eV (46% of the mean size) in rev-vdW-DF2, 0.50 (55%) in r²SCAN+rVV10, 0.35 (39%) in optB88-vdW and 0.16 (18%) in RPBE. On average rev-vdW-DF2 put the 7 from the gas 0.56 eV (77%) too low, the 5 splittings on the surface 0.29 eV (31%) too low and the 3 recombinations 0.28 eV (22%) too high. In rev-vdW-DF2, 29 differences between them of over 0.2 eV (0.87 on average) were 58% off, and 86% had the right sign. So rev-vdW-DF2 missed our pass mark (0.2 eV and 25%, with differences under 50% off and 85% right in sign). RPBE met it. Trends between faces are barely tested. No measured case had a halogen, a precursor or a large ligand, or was on Mo or a silicide.", "That check is of clean faces. Among spectators only two values were checked, water's binding among O on Ru and CO's barrier to burning among O on Rh (with 0.44 of a layer, against the measured 0.5), and the mean absolute error was 0.18 eV (20% of the mean size) in rev-vdW-DF2, 0.33 (37%) in r²SCAN+rVV10, 0.18 (21%) in optB88-vdW and 0.27 (30%) in RPBE. These are too few for a pass.", "A lower arrangement may exist. A fragment that is no step's reactant has seldom had such a start.", "Of 161 random states and tops on covered faces, a search twice as long from another seed found one lower by over 0.1 eV for 29 (18%), by 1.12 eV at most, and only a higher one for 25. It found one for 1 of the 2 that had none.", "In 14 random cases with no spin in the narrower cells, VASP's r²SCAN+rVV10 gave the saddles' heights over their two ends within 0.008 eV of this program's on average (1.0% of their mean size), and 0.04 eV at worst."], "outcome": "The top is a saddle that was converged on DFT's forces, with a negative curvature along its mode. DFT relaxations from its two sides gave the structures before and after it. Those could stop at 0.05 eV/Å, so either may be a shelf and no true minimum.", "top_above_the_reactants_eV": {"covered": {"r²SCAN+rVV10": 3.94, "optB88-vdW": 3.83, "RPBE": 4.52}, "clean": {"rev-vdW-DF2": 0.23, "r²SCAN+rVV10": 0.29, "optB88-vdW": 0.26, "RPBE": 0.32}}, "top_above_the_free_molecule_eV": {"covered": {"r²SCAN+rVV10": 3.23, "optB88-vdW": 2.97, "RPBE": 4.88, "signs": "agree"}, "clean": {"rev-vdW-DF2": -0.41, "r²SCAN+rVV10": -0.35, "optB88-vdW": -0.45, "RPBE": 0.49}}, "top_above_the_products_eV": {"clean": {"rev-vdW-DF2": 1.45, "r²SCAN+rVV10": 1.66, "optB88-vdW": 1.49, "RPBE": 1.51}}, "reaction_energy_eV": {"clean": {"rev-vdW-DF2": -1.22, "r²SCAN+rVV10": -1.36, "optB88-vdW": -1.23, "RPBE": -1.18}}, "rise_of_the_top_from_the_clean_face_eV": {"r²SCAN+rVV10": 3.59, "optB88-vdW": 3.42, "RPBE": 4.39, "signs": "agree"}, "rates": {"about": "By transition-state theory, at kT/h over the highest in free energy of the top and the two sides, with no tunnelling, diffusion or count of equivalent paths. Where two fragments meet, a constant is per site, and is to be multiplied by both coverages. The adsorbate's atoms vibrate harmonically on a rigid slab, with imaginary modes and those under 50 cm⁻¹ raised to that, which understates the entropy of what is loosely bound. They leave out the layer's own vibrations and the entropy of its arrangements.", "°C": [200, 300, 400], "forward": {"rev-vdW-DF2_zero_point_change_to_the_top_eV": -0.09, "rev-vdW-DF2_prefactor_over_the_top_at_300_°C_per_s": "1.2e+13", "log10_rate_constant_per_s": {"rev-vdW-DF2": [-26.2, -19.3, -14.4], "r²SCAN+rVV10": [-28.0, -20.8, -15.7], "optB88-vdW": [-26.9, -19.9, -14.9], "RPBE": [-34.2, -25.9, -20.1], "range": [8.0, 6.6, 5.7], "range_without_RPBE": [1.8, 1.5, 1.3]}}, "from_the_gas": {"about": "Of an ideal gas that is trapped at every collision, and then either leaves or takes this step, on 15 sites a nm². It assumes a free way to where the path begins, which may be a ready hole in the layer, so the real chance may be orders of magnitude lower.", "collisions_per_site_and_s_at_10_Pa": [4800.0, 4400.0, 4000.0], "log10_chance_per_collision_if_the_way_in_is_free": {"rev-vdW-DF2": [-36.8, -30.9, -26.7], "r²SCAN+rVV10": [-38.3, -32.1, -27.8], "optB88-vdW": [-35.5, -29.9, -25.9], "RPBE": [-55.8, -46.6, -40.1], "range": [20.3, 16.7, 14.2], "range_without_RPBE": [2.8, 2.2, 1.9]}}}, "in_rev-vdW-DF2": {"apart": {"SiH2I2*": "I to 1 Si", "H*": "H to 1 Si", "SiHI2*": "Si to 1 Si"}, "along_the_path": {"before": {"eV_against_the_top_on_the_structures_mesh": -1.06, "parting_Si2–H4_Å": 1.5, "bonded": "it lies clear of the slab"}, "top": {"eV_against_the_top_on_the_structures_mesh": 0.0, "parting_Si2–H4_Å": 2.17, "bonded": "H to 1 Si"}, "after": {"eV_against_the_top_on_the_structures_mesh": -1.33, "parting_Si2–H4_Å": 3.16, "bonded": "Si to 1 Si; H to 1 Si"}}, "at_the_top": {"bonds_to_the_slab_Å": {"H4–Si(s)": [1.53]}, "own_bonds_Å": {"I1–Si2": 2.46, "Si2–H3": 1.5, "Si2–I5": 2.46}, "bader_charge_e": -0.38, "bader_charges_e": {"I1": -0.4, "Si2": 1.57, "H3": -0.57, "H4": -0.59, "I5": -0.39}, "work_function_eV": {"the_layer_alone": 6.0, "with_it": 5.56}, "wavenumbers_cm-1": "686i 26 32 35 42 50 85 113 297 369 509 635 682 1873 2090", "to_the_nearest_spectators_Å": ["H4–C(l) 2.62", "Si2–O(l) 2.89", "I1–O(l) 3.38"], "structure_Å": "I1 0.00 0.00 4.05; Si2 -0.56 -2.01 2.76; H3 -2.03 -2.19 2.94; H4 0.83 -1.64 1.13; I5 0.71 -3.92 3.67; Si(s) 0.16 -1.93 -0.22; C(l) 3.40 -2.16 1.35; O(l) -1.77 -4.37 1.60; O(l) 1.69 0.73 1.21"}}, "notes": ["SiH2I2* is bound differently on the clean face (no bond to the slab), so the two faces' values are of unlike states.", "In RPBE the reactant lies above the free molecule at this structure, so barriers and rates from that state mean little there."], "doubts": ["Some of these results are doubtful; see the notes after them."], "notes_on_the_results": {"doubts": ["SiH2I2*, with the layer, moves an atom of the slab by about 1.72 Å, so it doesn't simply lie on the face as that was cut.", "In rev-vdW-DF2 1 of 6 starts of SiH2I2* didn't stay as they were. The lowest of those bonded to a spectator, or changed or pushed off one, 0.24 eV above the given state.", "H*, with the layer, moves an atom of the slab by about 1.71 Å, so it doesn't simply lie on the face as that was cut.", "SiHI2*, with the layer, moves an atom of the slab by about 1.69 Å, so it doesn't simply lie on the face as that was cut.", "In rev-vdW-DF2 2 of 4 starts of SiHI2* didn't stay as they were. The lowest of those bonded to a spectator, or changed or pushed off one, 0.21 eV above the given state.", "In rev-vdW-DF2 1 of 5 starts of SiHI2* on the clean face didn't stay as they were. The lowest of those became SiHI* + I*, 0.23 eV below the given state, which may be short-lived.", "The top, with the layer, moves an atom of the slab by about 1.66 Å, so it doesn't simply lie on the face as that was cut."]}, "run_times": ["a search for a fragment's layers with the learned potential PET-MAD (128 atoms): 5,764 s on 16 vCPUs (AMD EPYC).", "anneals by molecular dynamics, and relaxations with a learned potential, and not DFT (108 atoms): 107 s on one shared H100.", "relaxations with a learned potential, and not DFT (108 atoms): 2 s on one shared H100.", "rev-vdW-DF2 relaxation of a slab in our DFT code, 5 runs (108 atoms): 135 to 413 s each on 16 vCPUs (AMD EPYC).", "rev-vdW-DF2 single point on a slab in our DFT code, with a search for lower electronic states, 4 runs (108 to 113 atoms): 24 to 604 s each on 16 vCPUs (AMD EPYC, Intel Xeon).", "a search for a fragment's poses with the learned potential PET-MAD (89 atoms): 543 s on 16 vCPUs (AMD EPYC).", "a search for a step's saddles with the learned potential PET-MAD, 3 runs (89 to 113 atoms): 1,946 to 2,985 s each on 16 vCPUs (AMD EPYC, Intel Xeon).", "a search for a fragment's poses among spectators with the learned potential PET-MAD (113 atoms): 764 s on 16 vCPUs (AMD EPYC).", "rev-vdW-DF2 search for a saddle and its ends in our DFT code, with the learned potential PET-MAD choosing the steps (113 atoms): 1,274 s on 16 vCPUs (Intel Xeon).", "r²SCAN+rVV10 single point on a slab in our DFT code, with a search for lower electronic states, 2 runs (108 to 113 atoms): 128 to 153 s each on 16 vCPUs (AMD EPYC).", "optB88-vdW single point on a slab in our DFT code, with a search for lower electronic states, 2 runs (108 to 113 atoms): 55 to 88 s each on 16 vCPUs (AMD EPYC, Intel Xeon).", "RPBE single point on a slab in our DFT code, with a search for lower electronic states, 2 runs (108 to 113 atoms): 45 to 52 s each on 16 vCPUs (AMD EPYC).", "rev-vdW-DF2 force constants of an adsorbate by finite differences in our DFT code (113 atoms): 361 s on 16 vCPUs (AMD EPYC)."]}